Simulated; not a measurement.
{"formula": "Cr5O8", "space_group": "C2/m", "property": "Bader charges", "method": {"name": "r²SCAN+U (U = 1 eV on Cr), with Bader's analysis of the density", "program": "our DFT code", "known_error": "In our tests on over 100 crystals, our DFT code's and VASP's mean charges of an element differed by 0.01 e in the median, and by about 0.3 e at most, in perchlorates, where our DFT code's match a calculation with all the electrons."}, "notes": ["Sites are numbered by element in the order of the structure's list, and are given only where an element's atoms differ by 0.05 e or more.", "A Bader charge is not an oxidation state: in a salt it's usually smaller, and in an alloy it also counts how the atoms share the space.", "Our own script averages the atoms' charges, and gives any maximum of the density on a bond between two like atoms of a non-metal or metalloid to those atoms.", "Electrons between the atoms, as in an electride, count as an atom's unless the density has a maximum there.", "The remaining notes are on the crystal's structure and ground state.", "r²SCAN+U can choose the wrong magnetic order, or give one to a crystal that really has none."], "caution": "The crystal's structure or ground state is in some doubt; see the notes after the results.", "values": {"mean_charges_e": {"Cr": 1.89, "O": -1.18}, "charges_of_unlike_sites_e": {"Cr1": 1.77, "Cr2": 1.93, "Cr3": 1.91, "O1": -1.21, "O2": -1.09, "O3": -1.22}, "mean_basin_volumes_Å3": {"Cr": 7.4, "O": 11.3}}, "structure": {"cell": {"a": 9.177, "b": 5.837, "c": 4.773, "beta": 89.57}, "sites": [["Cr", "2a", 0, 0, 0], ["Cr", "4h", 0, 0.2522, 0.5], ["Cr", "4i", 0.2769, 0, 0.9871], ["O", "4i", 0.1163, 0, 0.3294], ["O", "4i", 0.3983, 0, 0.6741], ["O", "8j", 0.1323, 0.2323, 0.8375]], "relaxed_in": "r²SCAN+U (U = 1 eV on Cr)", "starting_structure": "a guess, made by putting other elements into another crystal's structure, and relaxing or resizing it with learned potentials"}, "ground_state": {"method": "r²SCAN+U", "program": "our DFT code", "energy_above_hull_meV_per_atom": 80, "magnetic_order": "ferrimagnetic"}, "notes_on_the_results": {"notes": ["The remaining notes are on the crystal's structure and ground state.", "The crystal's relaxation moved far from the starting structure.", "The crystal comes out as a metal with its U, which suits insulators: a U favours moments, and an order of charges or orbitals that would open a gap can be missed."]}, "run_times": {"this_property": ["Our DFT code, r²SCAN+U single point with Bader charges (13 atoms, 672 k-points, spin-polarised): 43 s on 16 vCPUs (AMD EPYC)."]}}